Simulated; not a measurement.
{"formula": "CsK2TlBr4", "space_group": "P2/m", "property": "spin–orbit splittings at the band edges", "method": {"name": "r²SCAN with spin–orbit coupling", "program": "dft", "known_error": "In our tests on 11 semiconductors with no atom heavier than tellurium, r²SCAN's split-off energies were typically 5% under the measured ones (in Carrier and Wei, arXiv:cond-mat/0403409), while its gaps are usually too narrow, and its spin splittings have had only one test against measurement (Sakano et al., arXiv:1205.3005)."}, "notes": ["The bands, and so the gap, were made self-consistent with spin–orbit coupling, with no atom moved.", "The crystal has an inversion, which with time reversal keeps every level twofold, so no band's spins are split.", "Coordinates of k are in the reciprocal axes of the conventional cell.", "The remaining notes are on the crystal's structure and ground state.", "Without spin–orbit coupling, the gap in r²SCAN+rVV10 of a halide of Tl or Pb is typically about 10% too narrow.", "With spin–orbit coupling a gap in r²SCAN+rVV10 is usually too narrow, so it needn't be nearer the real one than the gap without."], "values": {"r²SCAN_gap_without_the_coupling_eV": 4.13, "r²SCAN_gap_with_the_coupling_eV": 3.84, "valence_top_at": "zone-boundary point k = (0, 0, 0.5)", "conduction_bottom_at": "zone-boundary point k = (0.5, 0, 0)", "valence_spin_splitting_meV": 0, "valence_spin_splitting_coefficient_α_eV_Å": 0, "conduction_spin_splitting_meV": 0, "conduction_spin_splitting_coefficient_α_eV_Å": 0}, "structure": {"cell": {"a": 8.189, "b": 4.722, "c": 8.329, "beta": 109.04}, "sites": [["Cs", "1a", 0, 0, 0], ["K", "1f", 0, 0.5, 0.5], ["K", "1g", 0.5, 0, 0.5], ["Tl", "1e", 0.5, 0.5, 0], ["Br", "2m", 0.2566, 0, 0.7372], ["Br", "2n", 0.2689, 0.5, 0.2714]], "relaxed_in": "r²SCAN+rVV10", "starting_structure": "a calculated one from the Alexandria database"}, "ground_state": {"method": "r²SCAN+rVV10", "program": "dft", "energy_above_hull_meV_per_atom": 32, "magnetic_order": "none"}, "notes_on_the_results": {"notes": ["Without the coupling, neither edge is a threefold level that lies clear of the other bands, so no split-off energy is given."]}, "run_times": {"this_property": ["r²SCAN single point, 2 runs (8 atoms): 5 s (32 k-points) and 10 s (120 k-points) on 4 vCPUs (AMD EPYC).", "r²SCAN single point with band energies (8 atoms, 32 k-points, bands at 90 k-points): 9 s on 16 vCPUs (Intel Xeon).", "r²SCAN single point with band energies (8 atoms, 32 k-points, bands at 36 k-points): 9 s on 4 vCPUs (AMD EPYC).", "r²SCAN+SOC single point with band energies (8 atoms, 32 k-points, with a search for the band edges over many further k-points): 5 s on 16 vCPUs (AMD EPYC).", "Together these used 5.3 vCPU-minutes."]}}